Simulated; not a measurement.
{"material": "amorphous Ta₀.₈La₀.₂O₁.₉₇N₀.₂₂ on monolayer WSe₂", "family": "amorphous insulators on monolayer channels", "design": {"channel": "WSe2", "host": "Ta", "guest": "La", "share": 0.2, "nitrogen": 0.1}, "what": "one cell of amorphous Ta₀.₈La₀.₂O₁.₉₇N₀.₂₂", "formula": "La6Ta24N6O60", "method": "Quenched from the melt with the learned potential PET-MAD, which also gave the vibrations, and relaxed with its cell in r²SCAN (our DFT code). The gap with vibrations is from one snapshot, so its difference from the gap at rest is noisy. A gap is at Γ. It passes over one filled level for every 20 anions, and up to as many empty ones that are spread over fewer than ten atoms. The optical permittivity is from r²SCAN in VASP.", "check_against_measurements": {"summary": "This method failed its check, against 20 barriers for holes by photoemission on MoS₂ and WS₂ of one or more layers. A change of insulator was 1.31 eV off (root mean square), where 0.5 was allowed and predicting no change gives 1.28. The values were 1.0 eV off, and the worst, one each of TiO₂ and ZnO, 2.5 eV. Three changes of channel on silica were 0.95 eV off, against 0.57. Six conduction edges by internal photoemission were from 0.4 eV too low to 1.4 eV too high. These figures are from before hydrogen was tethered to the anions in the melt. The channel's gap, which the barrier for electrons subtracts, is unchecked, as are the density, the permittivity and the bonds.", "properties": {}}, "caveats": ["By our own rule, a cell is partly crystallised if its cations' strongest Bragg peak is over half a perfect crystal's. Glassy ones have 0.15 to 0.4 of it, and some lie between.", "The hybrid's gaps of these glasses can miss those of real films by about 2 eV either way. Silica's is 9.9 eV against a measured 8.9 (Afanas'ev and Stesmans, 2000)."], "quench_ps": 14.1, "partly_crystallised": false, "density_g_cm3": 7.392, "optical_permittivity_zz": 4.443, "gap_ev": {"r2scan": 3.785, "hse06": 4.784, "dielectric_dependent_pbe0": 5.326, "dielectric_dependent_pbe0_with_vibrations": 4.874}, "cations": {"La": {"anions_around": 7.833, "median_bond_angstrom": 2.505}, "Ta": {"anions_around": 5.708, "median_bond_angstrom": 1.974}}, "largest_force_left_ev_angstrom": 0.031, "structure_from_learned_potential": {"lattice_angstrom": [[11.339, 0.0, 0.0], [0.0, 11.339, 0.0], [0.0, 0.0, 11.339]], "sites_fractional": [["O", 0.1743, 0.1699, 0.2472], ["Ta", 0.406, 0.3789, 0.151], ["O", 0.3331, 0.7737, 0.387], ["O", 0.27, 0.4345, 0.465], ["Ta", 0.0811, 0.052, 0.1912], ["O", 0.797, 0.3567, 0.0399], ["O", 0.9616, 0.3188, 0.8752], ["Ta", 0.4961, 0.7166, 0.9274], ["O", 0.3079, 0.6474, 0.618], ["O", 0.8918, 0.4708, 0.4776], ["O", 0.1619, 0.5662, 0.7762], ["O", 0.2545, 0.1804, 0.4754], ["O", 0.5585, 0.8118, 0.4181], ["O", 0.0651, 0.3272, 0.3818], ["Ta", 0.7429, 0.7663, 0.4086], ["Ta", 0.2066, 0.5264, 0.5913], ["O", 0.1803, 0.9089, 0.216], ["O", 0.0994, 0.9885, 0.7134], ["Ta", 0.2647, 0.5128, 0.9011], ["O", 0.0906, 0.7317, 0.0493], ["N", 0.0865, 0.6328, 0.5427], ["O", 0.878, 0.2639, 0.642], ["Ta", 0.4983, 0.9652, 0.7453], ["Ta", 0.2017, 0.0776, 0.5899], ["Ta", 0.8944, 0.0671, 0.4466], ["N", 0.9058, 0.7254, 0.4127], ["O", 0.8824, 0.5205, 0.7053], ["O", 0.3028, 0.3706, 0.8297], ["O", 0.2436, 0.4036, 0.2139], ["N", 0.9718, 0.9942, 0.302], ["O", 0.8373, 0.9035, 0.1109], ["O", 0.1062, 0.3884, 0.6492], ["Ta", 0.811, 0.0486, 0.1968], ["La", 0.5109, 0.0988, 0.0633], ["O", 0.939, 0.1409, 0.123], ["Ta", 0.7485, 0.75, 0.746], ["O", 0.0408, 0.0886, 0.5206], ["O", 0.9169, 0.088, 0.8737], ["Ta", 0.578, 0.9648, 0.3337], ["O", 0.1374, 0.4977, 0.0101], ["O", 0.0601, 0.9546, 0.0427], ["O", 0.6095, 0.6714, 0.8119], ["O", 0.3269, 0.0049, 0.0683], ["O", 0.3543, 0.2521, 0.0271], ["Ta", 0.8308, 0.2243, 0.9573], ["O", 0.2198, 0.8862, 0.8875], ["N", 0.7582, 0.9401, 0.3624], ["N", 0.4514, 0.0178, 0.4303], ["Ta", 0.3941, 0.8796, 0.5038], ["Ta", 0.2427, 0.8707, 0.0522], ["Ta", 0.9172, 0.6271, 0.5538], ["O", 0.7451, 0.4101, 0.2987], ["O", 0.6453, 0.285, 0.5585], ["O", 0.9956, 0.8493, 0.8665], ["O", 0.5254, 0.9063, 0.1928], ["La", 0.1481, 0.7743, 0.7222], ["Ta", 0.9059, 0.3692, 0.3491], ["O", 0.5853, 0.0928, 0.6954], ["Ta", 0.2322, 0.3069, 0.3533], ["O", 0.3964, 0.2713, 0.2993], ["Ta", 0.058, 0.0107, 0.8711], ["La", 0.4651, 0.6941, 0.2474], ["O", 0.2316, 0.1814, 0.7169], ["O", 0.9014, 0.6494, 0.1027], ["Ta", 0.9614, 0.3785, 0.7221], ["La", 0.115, 0.7931, 0.3754], ["O", 0.7269, 0.2389, 0.8282], ["La", 0.5944, 0.2907, 0.3536], ["Ta", 0.9292, 0.7983, 0.0145], ["Ta", 0.2963, 0.2032, 0.8752], ["O", 0.7296, 0.6972, 0.571], ["O", 0.1445, 0.628, 0.2558], ["O", 0.8114, 0.7423, 0.908], ["O", 0.9594, 0.4557, 0.2114], ["Ta", 0.7203, 0.1896, 0.6607], ["O", 0.685, 0.8936, 0.7454], ["O", 0.4905, 0.8349, 0.6401], ["Ta", 0.057, 0.5738, 0.1354], ["O", 0.7878, 0.0595, 0.5789], ["N", 0.8461, 0.1986, 0.3586], ["O", 0.4987, 0.4882, 0.243], ["O", 0.4227, 0.0977, 0.8566], ["La", 0.7213, 0.521, 0.1326], ["O", 0.2148, 0.9083, 0.5245], ["O", 0.9142, 0.7478, 0.6814], ["O", 0.5042, 0.8825, 0.8982], ["O", 0.3617, 0.7554, 0.0639], ["O", 0.6887, 0.6751, 0.2856], ["O", 0.3806, 0.4943, 0.0276], ["O", 0.3547, 0.9974, 0.6545], ["O", 0.6457, 0.1042, 0.251], ["O", 0.3615, 0.6467, 0.857], ["O", 0.5523, 0.2955, 0.1297], ["O", 0.1572, 0.1359, 0.9345], ["O", 0.7346, 0.1088, 0.0479], ["O", 0.5772, 0.6604, 0.0558]]}, "structure_after_r2scan": {"lattice_angstrom": [[11.035, -0.096, 0.265], [-0.096, 11.035, 0.072], [0.265, 0.072, 11.482]], "sites_fractional": [["O", 0.1583, 0.1818, 0.2478], ["Ta", 0.4094, 0.3937, 0.1271], ["O", 0.3272, 0.7444, 0.4012], ["O", 0.2977, 0.4409, 0.452], ["Ta", 0.071, 0.0569, 0.1846], ["O", 0.7993, 0.3692, 0.0189], ["O", 0.9626, 0.3196, 0.8641], ["Ta", 0.4874, 0.6912, 0.9442], ["O", 0.3201, 0.6585, 0.6161], ["O", 0.8753, 0.4762, 0.4779], ["O", 0.1558, 0.5505, 0.7623], ["O", 0.2581, 0.1942, 0.4648], ["O", 0.5444, 0.8141, 0.4329], ["O", 0.0702, 0.359, 0.3855], ["Ta", 0.734, 0.7715, 0.4208], ["Ta", 0.2153, 0.5212, 0.5781], ["O", 0.1723, 0.9084, 0.2093], ["O", 0.1138, 0.0191, 0.7043], ["Ta", 0.2654, 0.5154, 0.8817], ["O", 0.09, 0.7376, 0.0336], ["N", 0.0902, 0.621, 0.5331], ["O", 0.8829, 0.263, 0.641], ["Ta", 0.5056, 0.9402, 0.7568], ["Ta", 0.2448, 0.0596, 0.5687], ["Ta", 0.9091, 0.0546, 0.4454], ["N", 0.9038, 0.744, 0.4264], ["O", 0.8776, 0.5175, 0.7052], ["O", 0.3348, 0.3825, 0.8023], ["O", 0.2495, 0.4214, 0.2055], ["N", 0.955, 0.9818, 0.2887], ["O", 0.8189, 0.9068, 0.1101], ["O", 0.1244, 0.3759, 0.6333], ["Ta", 0.7963, 0.0488, 0.2082], ["La", 0.4971, 0.1138, 0.084], ["O", 0.929, 0.1476, 0.1287], ["Ta", 0.7494, 0.7342, 0.7582], ["O", 0.0714, 0.0468, 0.4881], ["O", 0.9166, 0.0929, 0.8832], ["Ta", 0.5469, 0.9837, 0.3677], ["O", 0.1474, 0.4985, 0.0039], ["O", 0.0557, 0.9672, 0.0376], ["O", 0.6059, 0.6466, 0.8261], ["O", 0.3102, 0.0216, 0.0644], ["O", 0.3638, 0.2742, 0.006], ["Ta", 0.8173, 0.2221, 0.9519], ["O", 0.2135, 0.9035, 0.8866], ["N", 0.739, 0.9477, 0.3687], ["N", 0.4047, 0.0023, 0.474], ["Ta", 0.387, 0.8174, 0.5406], ["Ta", 0.2366, 0.874, 0.0479], ["Ta", 0.9146, 0.6281, 0.5554], ["O", 0.7373, 0.4002, 0.301], ["O", 0.6455, 0.2739, 0.5539], ["O", 0.9877, 0.8626, 0.8626], ["O", 0.494, 0.932, 0.228], ["La", 0.1458, 0.7743, 0.7344], ["Ta", 0.9007, 0.3723, 0.3509], ["O", 0.5832, 0.0697, 0.6756], ["Ta", 0.2288, 0.312, 0.3421], ["O", 0.393, 0.2623, 0.2625], ["Ta", 0.0684, 0.0246, 0.8613], ["La", 0.464, 0.7064, 0.2516], ["O", 0.3029, 0.1658, 0.6878], ["O", 0.9011, 0.6565, 0.113], ["Ta", 0.9709, 0.3791, 0.7153], ["La", 0.1152, 0.8031, 0.3795], ["O", 0.7152, 0.2244, 0.8241], ["La", 0.5593, 0.3231, 0.3695], ["Ta", 0.9219, 0.8047, 0.0132], ["Ta", 0.3281, 0.2094, 0.8466], ["O", 0.7269, 0.6918, 0.5826], ["O", 0.1363, 0.6401, 0.2479], ["O", 0.815, 0.7218, 0.915], ["O", 0.9566, 0.4507, 0.2049], ["Ta", 0.7207, 0.1784, 0.6563], ["O", 0.6958, 0.8851, 0.7699], ["O", 0.5182, 0.8075, 0.6516], ["Ta", 0.058, 0.5765, 0.1309], ["O", 0.8058, 0.0471, 0.585], ["N", 0.8669, 0.1974, 0.3691], ["O", 0.4942, 0.4979, 0.2371], ["O", 0.4497, 0.0943, 0.8637], ["La", 0.7195, 0.5172, 0.1324], ["O", 0.2106, 0.8726, 0.5491], ["O", 0.9199, 0.7431, 0.6871], ["O", 0.4978, 0.861, 0.9084], ["O", 0.3552, 0.7559, 0.0742], ["O", 0.6872, 0.675, 0.3025], ["O", 0.4078, 0.5198, 0.9976], ["O", 0.348, 0.9335, 0.6897], ["O", 0.6268, 0.1243, 0.2836], ["O", 0.3312, 0.6719, 0.8549], ["O", 0.5642, 0.3218, 0.1145], ["O", 0.1731, 0.1597, 0.9004], ["O", 0.7195, 0.1165, 0.0632], ["O", 0.5857, 0.6748, 0.0685]]}, "run_times": ["r²SCAN and HSE06 on the channel in our DFT code, 2 runs (3 to 12 atoms): 24 to 45 s each on 16 vCPUs (AMD EPYC, Intel Xeon).", "melt, quench and vibrations of the glass with PET-MAD, 6 runs (96 atoms): 2,032 to 2,554 s each on 4 vCPUs (AMD EPYC).", "r²SCAN relaxation of the glass in our DFT code, 6 runs (96 atoms): 201 to 747 s each on 16 vCPUs (AMD EPYC, Intel Xeon).", "levels of the glass in our DFT code, once with HSE06 and twice with dielectric-dependent PBE0, 6 runs (96 atoms): 239 to 379 s each on 16 vCPUs (AMD EPYC, Intel Xeon).", "melt and quench of the film with PET-MAD, 16 runs (127 atoms): 1,803 to 2,802 s each on 4 vCPUs (AMD EPYC).", "relaxation of the sheet on the film with PET-MAD and D3, 16 runs (163 atoms): 360 to 1,049 s each on 4 vCPUs (AMD EPYC).", "r²SCAN+rVV10 relaxation of the stack in our DFT code, 16 runs (163 atoms): 88 to 225 s each on 16 vCPUs (AMD EPYC, Intel Xeon)."]}